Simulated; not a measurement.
{"formula": "Li2SiO3", "space_group": "Cmc2_1", "property": "relaxed structure and ground state", "method": {"name": "vdW-DF3-opt2", "program": "VASP 6.6.1", "in_general": "The crystal is relaxed with density functional theory in VASP, a plane-wave PAW code, using vdW-DF3-opt2, a nonlocal van der Waals functional, with spin. DFT starts from a learned potential's guess (PET-MAD or PET-OMat) where that lies near the starting structure, and from the starting structure too where the guess goes far. A few collinear magnetic orders are tried wherever a moment survives, and the relaxation keeps the starting symmetry unless such an order lowers it. All this is at 0 K, for perfectly ordered crystals, without zero-point energy, spin–orbit coupling or a Hubbard U. VASP gives the energies, forces and stresses, and our own optimiser moves the atoms and the cell, with the stress corrected for the finite cutoff."}, "values": {"volume_Å3_per_atom": 9.83, "density_g_per_cm3": 2.53, "formation_energy_eV_per_atom": -2.69, "band_gap_eV": 5.26, "least_direct_gap_eV": 5.55, "magnetic_order": "none"}, "structure": {"cell": {"a": 9.377, "b": 5.373, "c": 4.685}, "sites": [["Li", "8b", 0.1738, 0.1569, 0], ["Si", "4a", 0, 0.3274, 0.4959], ["O", "4a", 0, 0.382, 0.8524], ["O", "8b", 0.146, 0.1894, 0.4118]], "relaxed_in": "vdW-DF3-opt2", "starting_structure": "a measured one from the Crystallography Open Database", "before_relaxation": {"space_group": "Cmc2_1", "cell": {"a": 9.394, "b": 5.404, "c": 4.649}, "sites": [["Li", "8b", 0.1737, 0.1551, 0], ["Si", "4a", 0, 0.3297, 0.4936], ["O", "4a", 0, 0.3857, 0.8485], ["O", "8b", 0.1446, 0.1923, 0.4132]]}}, "measured": ["Measured at 298 K: a = 9.394 Å, b = 5.404 Å and c = 4.649 Å (Arima et al., Journal of the Ceramic Society of Japan, 2023; COD 1572506). The relaxed volume is the same. In the measured cell, the relaxed fractional coordinates put every atom within 0.03 Å of its measured place."], "notes_on_the_results": {"notes": ["Relaxed Li₂SiO₃: space group Cmc2_1, 12 atoms in the primitive cell, 9.83 Å³ per atom, 2.53 g/cm³", "Neighbours: Li has 4 O at 1.92 to 2.14 Å [LiO₄ tetrahedron, uneven bonds, angles 100 to 119°; 1 more O at 2.77 Å]. Si has 4 O (2 at 1.61 and 2 at 1.70 Å) [SiO₄ tetrahedron, angles 103 to 117°]. O1 has 2 Si at 1.70 Å (123° apart) and 2 Li at 2.14 Å. O2 has 1 Si at 1.61 Å and 3 Li (1 at 1.92, 1 at 1.93 and 1 at 1.95 Å). The shortest Li–Li distance is 2.89 Å, Li–Si 2.98 Å and Si–Si 2.99 Å.", "Formation energy: −2.690 eV per atom, from bcc Li (space group Im-3m), Si (space group Fd-3m) and O₂ molecules.", "Magnetism: no moments survive from a start with parallel spins.", "Band gap (vdW-DF3-opt2): 5.26 eV, indirect, from the zone-boundary point k = (0, 0, 0.5) to Γ. The least direct gap is 5.55 eV, at Γ. Here k is in the reciprocal axes of the conventional cell."]}, "run_times": {"this_calculation": ["VASP, vdW-DF3-opt2 single point, 2 runs (12 atoms): 23 s (48 k-points, spin-polarised, light settings) and 49 s (200 k-points) on 16 vCPUs (AMD EPYC).", "The learned potential PET-OMat, finite-difference Hessian to precondition DFT's relaxation (12 atoms): 10 s on 4 vCPUs (Intel Xeon).", "VASP, vdW-DF3-opt2 relaxation (12 atoms, 48 k-points, 3 steps): 57 s on 16 vCPUs (AMD EPYC).", "VASP, vdW-DF3-opt2 single point with band energies (12 atoms, 96 k-points, bands at 137 k-points): 70 s on 16 vCPUs (AMD EPYC).", "Together these used 54 vCPU-minutes."]}}